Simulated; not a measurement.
{"what": "Modifying a surface, as before an etch: added F, on bare Ru(10-10)", "coverage": "1 F atom in the cell, which is 1.1 per nm², or 1/8 for each (1×1) cell of the unreconstructed face", "series": "The coverage changes, through 1, 2, 4, 6, 8, 12, 16 and 24 in the cell.", "method": "Plane-wave PAW DFT in our DFT code, with a smooth cutoff centred on 570 eV, a shifted 3×4 mesh, a dipole correction, and Gaussian smearing of 0.2 eV, extrapolated to zero. Slabs and gases were relaxed in r²SCAN+rVV10. RPBE and rev-vdW-DF2 are single points on the r²SCAN+rVV10 structures and lattice, and of those only rev-vdW-DF2 has dispersion. The cell keeps the untreated lattice, so a modified layer can be strained. Energies have no zero-point, thermal or spin–orbit terms, and none is a barrier. Each slab's energy had a search for lower electronic states, spin-polarised ones included. Each gas is the lowest of a few shapes, in each functional's own lowest spin, which needn't be the measured ground state.", "starting_surface": "Ru₆₄, over 91.7 Å². The slab was cut from the bulk crystal, with 8 atomic layers. The lowest 2 are held at the bulk's places.", "search": "Basin hopping with short anneals, on the learned potentials PET-MAD-XS and PET-MAD-S (1.6), which have no spin, tried 6,050 structures, with the added atoms on the surface, in its bonds and beneath it. The lowest structures with other added elements were also tried here, first on a learned potential. The surface's own atoms could move, but none was added or lost. A structure didn't count if a molecule had come off, if two like added atoms had bonded, if one lay among the held atoms, or if it stood over 6 Å above the starting top. DFT calculated 3 of them and relaxed 2, with PET-MAD-S choosing the optimiser's steps. The lowest in this cell needn't be the real surface's form, nor one that it can reach.", "known_errors": "This kind's check against measurements passed for structures, and missed for energies and levels. In r²SCAN+rVV10, 25 bond lengths of adatoms on metals, Si and Ge were off by a mean 1.3% (0.03 Å), and the commonest site was right in all 30 layers, though for I on Ni(100) the lowest structure was a rebuilt one, and not the measured overlayer. It overbound H, O, Cl and I on metals by a mean 12% of the bond to the free atom (0.41 eV in 14 cases, against a mark of 8%), and by 28% in the four with a halogen. On those 14, rev-vdW-DF2 erred by 12% and RPBE by 5%. They take the lowest calculated coverage, which can be below the measured one. In r²SCAN+rVV10, eight changes of a work function, ionisation energy or electron affinity were off by a mean 38% (0.51 eV, against a mark of 25%), and 11 of 12 measured signs were right. The largest error was 87% (2.6 eV), for O on diamond, where the search found a rebuilt layer that the real surface needn't have. Against nine measured enthalpies of reactions among main-group gases, the bare electronic energies were off by a mean 2% (0.16 eV) in r²SCAN+rVV10, 8% in RPBE, 5% in rev-vdW-DF2 and 2% in HSE06. Against four of tungsten's fluorides, which also lack spin–orbit coupling, r²SCAN+rVV10 overbound by a mean 7% (0.9 eV). Removal energies haven't been checked against measurements, and aren't etch rates. They can jump by several eV between coverages, with how well the hole heals. Of about 1,600 whose remaining atoms another calculation also reached, a fifth were over 10% lower with the rest in its lowest known form. RPBE's removal energies can be far below the others'. In one test each on Si, TiN and HfO₂, relaxing the slabs in RPBE at its own volume raised them by 1, 5 and 19% (up to 0.65 eV), which closed under a fifth of that difference. A second search, twice as hard and from another seed, ended over 0.05 eV a cell above or below the first in 3 of 78 plain overlayers, and in 33 of 76 rebuilt layers. Those 33 differed by a median 3% of the mean reaction energy (0.04 eV), and four by over 10%. On the same structures and one k-point, VASP differed from our DFT code by a mean 0.7% in both 173 reaction energies (0.01 eV) and 100 removal energies (0.03 eV).", "doubts": ["Some of these results are doubtful; see the notes after them."], "lowest_structure_in_r²SCAN+rVV10": "The added atoms lie on the surface, and break none of its back bonds.", "reaction_energies_eV (negative is downhill)": [{"reaction": "1/2 F₂(g) → F(surface)", "mean_from_the_starting_surface": {"r²SCAN+rVV10": -3.56, "RPBE": -3.07, "rev-vdW-DF2": -3.36}, "methods_on_its_sign": "they agree"}, {"reaction": "F(g) → F(surface)", "mean_from_the_starting_surface": {"r²SCAN+rVV10": -4.42, "RPBE": -4.05, "rev-vdW-DF2": -4.54}, "methods_on_its_sign": "they agree"}, {"reaction": "HF(g) → F(surface) + 1/2 H₂(g)", "mean_from_the_starting_surface": {"r²SCAN+rVV10": -0.75, "RPBE": -0.38, "rev-vdW-DF2": -0.65}, "methods_on_its_sign": "they agree"}], "taking_off_an_atom": {"about": "The energy to take one atom of the surface into the gas, alone or with ligands from within 5 Å. PET-MAD-S ranked up to 12 unlike atoms that have enough within that reach, mostly with only their own and the nearest others, and DFT relaxed what the easiest of those left behind. That had no further search, so each value is an upper bound on its reaction's energy in this cell. A lone atom was taken from a modified site. Bonds and moves are net changes, since a like atom can drop into the hole. Only these products were tried.", "from_this_surface": [{"leaves_as": "Ru(g)", "its_unpaired_electrons_in_r²SCAN+rVV10": 4, "energy_eV": {"r²SCAN+rVV10": 7.91, "RPBE": 6.78, "rev-vdW-DF2": 8.19}, "methods_on_the_sign": "they agree", "bonds_cut": {"Ru–Ru": 8, "Ru–F": 1}, "atoms_tried": 1, "largest_move_of_the_rest_Å": 0.97, "doubts": ["Some of these results are doubtful; see the notes after them."], "notes_on_the_results": {"doubts": ["It's magnetic in r²SCAN+rVV10 (13.1 μB over all atoms) but hardly or not at all in RPBE, so that may be r²SCAN's known excess of magnetism.", "In r²SCAN+rVV10 the program warned of: unconfirmed state.", "In RPBE the program warned of: unconfirmed state.", "In rev-vdW-DF2 the program warned of: unconfirmed state."]}}], "from_the_starting_surface": [{"leaves_as": "Ru(g)", "its_unpaired_electrons_in_r²SCAN+rVV10": 4, "energy_eV": {"r²SCAN+rVV10": 7.91, "RPBE": 6.92, "rev-vdW-DF2": 8.22}, "methods_on_the_sign": "they agree", "bonds_cut": {"Ru–Ru": 8}, "atoms_tried": 3, "largest_move_of_the_rest_Å": 0.07, "doubts": ["Some of these results are doubtful; see the notes after them."], "notes_on_the_results": {"doubts": ["It's magnetic in r²SCAN+rVV10 (13.0 μB over all atoms) but hardly or not at all in RPBE, so that may be r²SCAN's known excess of magnetism.", "In r²SCAN+rVV10 the program warned of: unconfirmed state.", "In RPBE the program warned of: unconfirmed state.", "In rev-vdW-DF2 the program warned of: unconfirmed state."]}}]}, "the_modified_layer": {"about": "All in r²SCAN+rVV10, as means over each group. For the surface's own atoms, two numbers are the values before and after the modification. Bonds are judged by distance. A back bond joins two of the starting surface's atoms, other than H and terminal groups, and counts as broken once it's 25% longer or another atom has gone into it. ICOHP (more negative for a stronger covalent bond, and not a bond energy) and the bond order ICOBI come from our DFT code's own, still provisional projection, and compare only between bonds of the same elements. Bader's charges are left out where their basins are in doubt. Löwdin's depend on the projection, and show only trends.", "added_atoms": [{"atoms": "1 F, bonded to 2 Ru", "height_over_those_Å": 1.65, "Bader_charge_e": -0.66, "Löwdin_charge_e": -0.53, "F–Ru": {"length_Å": 2.112, "ICOHP_eV": -2.12, "ICOBI": 0.25}}], "lowest_and_highest_added_atom_over_the_starting_top_Å": [1.7, 1.7], "mean_distance_to_the_nearest_like_added_atom_Å": {"F": 8.5}, "the_surface's_atoms": [{"atoms": "2 Ru, bonded to 1 F of the added atoms", "rise_Å": 0.05, "Bader_charge_e": [-0.04, 0.22], "change_of_Löwdin_charge_e": 0.2, "size_of_the_Hirshfeld_moment_μB": [0.75, 0.7], "back_bonds_an_atom": {"before": 8.0, "kept": 8.0}, "kept_back_bonds": {"to": "Ru", "length_Å": [2.627, 2.645], "ICOHP_eV": [-1.64, -1.54], "ICOBI": [0.386, 0.362]}}], "broken_back_bonds_in_the_cell": 0, "the_cell's_net_and_summed_absolute_moments_μB": {"before": [-0.0, 13.8], "after": [-0.0, 13.4], "note": "6.9 of that last sum lies on the held atoms at the slab's back, and not in the modified layer."}}, "levels_eV": {"work_function_before_and_after": {"r²SCAN+rVV10": [4.86, 5.16], "RPBE": [4.57, 4.88], "rev-vdW-DF2": [5.01, 5.31]}, "its_change": {"r²SCAN+rVV10": 0.3, "RPBE": 0.31, "rev-vdW-DF2": 0.3}}, "other_structures": {"others_that_r²SCAN+rVV10_relaxed_to_within_0.01_to_0.2_eV_a_cell": 0}, "structure": {"about": "Relaxed in r²SCAN+rVV10, in Cartesian Å, and without its 32 deepest atoms.", "cell": [[10.788, 0.0, 0.0], [0.0, 8.504, 0.0], [0.0, 0.0, 27.0]], "added": ["F 6.74 3.18 11.34"], "others": ["Ru 8.06 3.19 9.69", "Ru 5.43 3.19 9.69", "Ru 2.68 3.19 9.65", "Ru 0.02 3.19 9.65", "Ru 10.79 7.44 9.63", "Ru 2.70 7.44 9.63", "Ru 8.10 7.44 9.62", "Ru 5.39 7.44 9.62", "Ru 1.35 1.06 8.96", "Ru 1.35 5.32 8.96", "Ru 9.44 1.08 8.96", "Ru 9.44 5.30 8.96", "Ru 4.05 1.08 8.96", "Ru 4.05 5.30 8.96", "Ru 6.74 5.34 8.94", "Ru 6.74 1.04 8.94", "Ru 1.35 3.19 7.43", "Ru 6.74 3.19 7.43", "Ru 9.44 3.19 7.43", "Ru 4.04 3.19 7.42", "Ru 9.44 7.44 7.42", "Ru 1.35 7.44 7.42", "Ru 4.04 7.44 7.42", "Ru 6.74 7.44 7.41", "Ru 2.70 5.31 6.65", "Ru 10.79 5.31 6.65", "Ru 2.70 1.06 6.65", "Ru 10.79 1.06 6.65", "Ru 5.39 1.07 6.65", "Ru 5.39 5.31 6.65", "Ru 8.09 1.07 6.65", "Ru 8.09 5.31 6.65"]}, "notes_on_the_results": {"doubts": ["It's magnetic in r²SCAN+rVV10 (13.4 μB over all atoms) but hardly or not at all in RPBE, so that may be r²SCAN's known excess of magnetism.", "Of the starting surface: It's magnetic in r²SCAN+rVV10 (13.8 μB over all atoms) but hardly or not at all in RPBE, so that may be r²SCAN's known excess of magnetism."]}, "run_times": ["r²SCAN+rVV10 relaxation of the starting surface in our DFT code, with other functionals' single points (64 atoms): 5,924 s on 16 vCPUs (AMD EPYC).", "r²SCAN+rVV10 relaxations of a gas in our DFT code, with other functionals' single points, 5 runs (1 to 2 atoms): 29 to 1,851 s each on 8 vCPUs (AMD EPYC).", "relaxations with the treatment undone, on the learned potential PET-MAD-S (1.6): 19 s on 32 vCPUs (AMD EPYC).", "r²SCAN+rVV10 relaxations of the surfaces that products leave behind, in our DFT code, with other functionals' single points, 2 runs (63 to 64 atoms): 2,002 to 3,540 s each on 32 vCPUs (AMD EPYC).", "basin hopping on the learned potentials PET-MAD-XS and PET-MAD-S (1.6), 2 runs (65 atoms): 430 to 659 s each on 16 vCPUs (AMD EPYC, Intel Xeon).", "r²SCAN+rVV10 relaxations of a coverage's candidates in our DFT code, with other functionals' single points (65 atoms): 2,583 s on 32 vCPUs (AMD EPYC).", "relaxations with a learned potential, and not DFT (65 atoms): 1 s on one shared H100."]}